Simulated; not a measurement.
{"formula": "HfTa5B4", "space_group": "P4/m", "property": "plasma frequency and Fermi velocity", "method": {"name": "r²SCAN", "program": "The DFT code and BoltzTraP2 26.3.1", "known_error": "In our tests on 28 metals, its plasma frequencies missed the measured ones by 13% in the median and were mostly too high, most of all in the magnets Fe and FeSn, at 1.7 and 2.6 times the measured."}, "notes": ["BoltzTraP2 interpolated the bands from 228 irreducible k-points. The sums over the Fermi surface are at 300 K, without spin–orbit coupling. The plasma frequency is Drude's, unscreened. All electrons are taken to have one mean free path λ, which isn't calculated. Correlations that make electrons heavier are left out."], "values": {"plasma_frequency_eV": 4.91, "rms_fermi_velocity_1e5_m_per_s": 5.99, "resistivity_times_mean_free_path_1e-16_ohm_m2": 12.6, "lowest_plasma_frequency_eV": 4.45, "highest_plasma_frequency_eV": 5.72, "resistivity_times_mean_free_path_along_best_axis_1e-16_ohm_m2": 9.32, "resistivity_times_mean_free_path_along_worst_axis_1e-16_ohm_m2": 15.3}, "structure": {"cell": {"a": 6.234, "c": 3.298}, "sites": [["Hf", "1a", 0, 0, 0], ["Ta", "1c", 0.5, 0.5, 0], ["Ta", "4k", 0.179, 0.3272, 0.5], ["B", "4j", 0.107, 0.6057, 0]], "relaxed_in": "r²SCAN", "starting_structure": "a calculated one from the Alexandria database"}, "ground_state": {"method": "r²SCAN", "program": "dft", "energy_above_hull_meV_per_atom": 67, "magnetic_order": "none"}, "notes_on_the_results": {"notes": ["The plasma frequency is 4.45 eV in the ab plane and 5.72 along c, with a root mean square of 4.91. On their own k-mesh, these sums have 0.33 states per eV and atom at the Fermi level.", "The resistivity times λ is 15.3 × 10⁻¹⁶ Ω m² in the ab plane and 9.32 along c, with a harmonic mean of 12.6."]}, "run_times": {"this_property": ["r²SCAN single point with band energies (10 atoms, 350 k-points, bands at 90 k-points): 21 s on 4 vCPUs (Intel Xeon).", "r²SCAN single point with band energies, 2 runs (10 atoms, 350 k-points): 16 s (bands at 228 k-points) and 18 s (bands at 320 k-points) on 16 vCPUs (Intel Xeon).", "BoltzTraP2, band interpolation and Boltzmann transport, 2 runs (10 atoms, 5 bands): 4 s (90 irreducible k-points) and 4 s (228 irreducible k-points) on 4 vCPUs (AMD EPYC).", "Together these used 11 vCPU-minutes."]}}